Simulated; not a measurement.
{"material": "Ru(0001) on Ni₂Si(100) (Co₂Si structure)", "family": "metal films on silicides and a germanide", "design": {"metal": "Ru(0001)", "substrate": "Ni2Si(100)"}, "interface": "Ru(0001) on Ni₂Si(100) (Co₂Si structure)", "metal_structure": "hcp", "model": "A clean film on a clean face, at 0 K. It is strained to a common cell with at least six of its atoms to a layer, and never to a smaller one or a multiple of that, even where the two lattices match, so it usually meets the face at many different sites. The work of adhesion is the work to part them, or twice the metal's surface energy if that is less. The contact angle follows from it by the Young–Dupré equation.", "method": "r²SCAN+rVV10 with PAW at 450 eV, in the DFT code. The learned potential PET-MAD searched for the face's reconstruction and the film's placing, and DFT relaxed the lowest that it found, with the ceramic's lower half held and the film's outer layers rigid. There is no dipole correction. Each material's crystal and surface energy, and an insulator's band edges, were calculated once beforehand, and aren't among this design's timed runs.", "check_against_measurements": {"summary": "No measurement of wetting was found for these crystals, so the values are unchecked. On insulating oxides and halides, the same method's changes were 0.73 J/m² off, against 0.84 for predicting none.", "properties": {}}, "work_of_adhesion_J_per_m2": 4.35, "work_to_part_J_per_m2": 4.35, "work_to_part_before_sides_relax_J_per_m2": 4.95, "work_to_part_by_PET_MAD_J_per_m2": 3.56, "given_back_as_sides_relax_J_per_m2": {"film": 0.34, "ceramic": 0.26}, "contact_angle_degrees": 70, "metal_surface_energy_J_per_m2": 3.24, "ceramic_surface_energy_mean_of_both_faces_J_per_m2": 2.29, "first_layer_above_highest_ceramic_atom_angstrom": 1.84, "first_layer_to_nearest_ceramic_atom": {"Ru–Ni": {"least_angstrom": 2.35, "mean_angstrom": 2.51, "film_atoms": 12, "film_atoms_near_the_least": 12, "near_means_within_angstrom": 0.35}, "Ru–Si": {"least_angstrom": 2.42, "mean_angstrom": 2.58, "film_atoms": 12, "film_atoms_near_the_least": 11, "near_means_within_angstrom": 0.35}}, "in_the_top_angstrom_of_a_cell_of_the_bare_face": "2 Ni and 2 Si", "area_angstrom2": 77.5, "film_principal_strains": [0.0497, -0.0221], "angle_as_laid_between_film_shortest_in_plane_bond_and_face_shortest_repeat_degrees": 0.0, "k_mesh": [3, 3, 1], "crystals": ["Ni₂Si is indexed in Pnma, with a = 4.908 Å, b = 3.693 Å, c = 6.997 Å, as DFT relaxed it. It started from the Crystallography Open Database's entry 2310985, which PET-MAD relaxed first."], "structure_relaxed_by_PET_MAD": {"cell_angstrom": [[3.693, 6.997, 0.0], [-7.386, 6.997, 0.0], [0.0, 0.0, 28.122]], "elements": ["Ni", "Ni", "Ni", "Ni", "Ni", "Ni", "Si", "Si", "Si", "Si", "Si", "Si", "Ni", "Ni", "Ni", "Ni", "Ni", "Ni", "Ni", "Ni", "Ni", "Ni", "Ni", "Ni", "Si", "Si", "Si", "Si", "Si", "Si", "Ni", "Ni", "Ni", "Ni", "Ni", "Ni", "Ni", "Ni", "Ni", "Ni", "Ni", "Ni", "Si", "Si", "Si", "Si", "Si", "Si", "Ni", "Ni", "Ni", "Ni", "Ni", "Ni", "Ni", "Ni", "Ni", "Ni", "Ni", "Ni", "Si", "Si", "Si", "Si", "Si", "Si", "Ni", "Ni", "Ni", "Ni", "Ni", "Ni", "Ru", "Ru", "Ru", "Ru", "Ru", "Ru", "Ru", "Ru", "Ru", "Ru", "Ru", "Ru", "Ru", "Ru", "Ru", "Ru", "Ru", "Ru", "Ru", "Ru", "Ru", "Ru", "Ru", "Ru", "Ru", "Ru", "Ru", "Ru", "Ru", "Ru", "Ru", "Ru", "Ru", "Ru", "Ru", "Ru", "Ru", "Ru", "Ru", "Ru", "Ru", "Ru", "Ru", "Ru", "Ru", "Ru", "Ru", "Ru"], "positions_angstrom": [[-2.773, 9.152, 5.5], [0.921, 2.156, 5.5], [0.921, 9.152, 5.5], [-6.466, 6.636, 6.156], [0.921, 6.636, 6.156], [-2.772, 6.636, 6.156], [-2.772, 11.343, 6.143], [0.921, 4.346, 6.143], [-2.772, 4.346, 6.143], [-0.926, 7.923, 6.118], [-4.619, 7.923, 6.118], [-0.926, 0.926, 6.118], [-0.926, 10.128, 6.807], [-4.619, 10.128, 6.807], [-0.926, 3.131, 6.807], [-4.619, 5.539, 7.31], [2.768, 5.539, 7.31], [-0.926, 5.539, 7.31], [-2.772, 8.48, 7.817], [-6.465, 8.48, 7.817], [0.922, 8.48, 7.817], [-2.771, 10.957, 8.434], [0.922, 3.96, 8.434], [-2.771, 3.96, 8.434], [-6.465, 6.26, 8.528], [0.921, 6.26, 8.528], [-2.772, 6.26, 8.528], [-0.924, 9.693, 9.004], [-4.617, 9.693, 9.004], [-0.924, 2.696, 9.004], [-0.925, 7.434, 9.233], [-4.618, 7.434, 9.233], [2.768, 7.434, 9.233], [-4.616, 4.945, 9.813], [-4.616, 11.942, 9.813], [-0.923, 4.945, 9.813], [-2.775, 9.049, 10.29], [0.906, 2.089, 10.314], [0.94, 9.101, 10.337], [-6.502, 6.6, 10.772], [0.959, 6.603, 10.74], [-2.766, 6.543, 10.849], [-2.782, 11.295, 11.05], [0.929, 4.314, 11.087], [-2.757, 4.302, 11.214], [-0.919, 7.805, 11.469], [-4.626, 7.794, 11.494], [2.761, 7.813, 11.54], [-0.929, 10.05, 11.79], [-4.622, 10.052, 11.78], [-0.912, 3.064, 11.87], [-4.743, 5.609, 12.166], [2.74, 5.591, 12.184], [-0.748, 5.652, 12.189], [-2.765, 8.395, 12.737], [-6.407, 8.392, 12.821], [0.839, 8.236, 12.83], [-2.76, 10.806, 13.282], [0.935, 3.855, 13.345], [-2.794, 3.597, 13.455], [-2.748, 13.106, 13.838], [0.925, 6.112, 14.089], [-2.783, 5.987, 13.416], [-1.016, 9.546, 14.177], [-4.605, 9.59, 14.144], [-0.834, 2.585, 14.236], [-1.067, 7.289, 14.18], [-4.52, 7.297, 14.122], [2.798, 7.345, 14.008], [-4.604, 4.87, 14.405], [-4.557, 11.834, 14.418], [-1.005, 4.87, 14.374], [-0.718, 15.489, 16.316], [0.856, 13.096, 16.011], [2.329, 10.747, 16.424], [-3.456, 15.41, 16.174], [-1.949, 13.178, 16.292], [-0.317, 10.723, 16.382], [1.065, 8.444, 15.709], [-4.774, 13.222, 16.353], [-3.05, 10.76, 16.162], [-1.654, 8.463, 16.326], [3.557, 13.106, 16.355], [-2.299, 17.786, 16.202], [-2.122, 16.23, 18.331], [-0.541, 13.861, 18.363], [0.949, 11.586, 18.391], [2.538, 9.121, 18.35], [-3.343, 13.891, 18.37], [-1.798, 11.545, 18.344], [-0.222, 9.161, 18.376], [1.245, 6.913, 18.374], [-4.553, 11.516, 18.312], [0.657, 16.236, 18.353], [2.169, 13.878, 18.384], [3.771, 11.515, 18.383], [-0.691, 15.432, 20.494], [0.847, 13.1, 20.494], [2.386, 10.768, 20.494], [-3.461, 15.432, 20.494], [-1.922, 13.1, 20.494], [-0.384, 10.768, 20.494], [1.155, 8.436, 20.494], [-4.692, 13.1, 20.494], [-3.154, 10.768, 20.494], [-1.615, 8.436, 20.494], [3.617, 13.1, 20.494], [-2.23, 17.764, 20.494], [-2.128, 16.21, 22.622], [-0.589, 13.877, 22.622], [0.95, 11.545, 22.622], [2.489, 9.213, 22.622], [-3.359, 13.877, 22.622], [-1.82, 11.545, 22.622], [-0.281, 9.213, 22.622], [1.258, 6.881, 22.622], [-4.59, 11.545, 22.622], [0.642, 16.21, 22.622], [2.181, 13.877, 22.622], [3.72, 11.545, 22.622]]}, "structure_relaxed_by_DFT": {"cell_angstrom": [[3.693, 6.997, 0.0], [-7.386, 6.997, 0.0], [0.0, 0.0, 28.122]], "elements": ["Ni", "Ni", "Ni", "Ni", "Ni", "Ni", "Si", "Si", "Si", "Si", "Si", "Si", "Ni", "Ni", "Ni", "Ni", "Ni", "Ni", "Ni", "Ni", "Ni", "Ni", "Ni", "Ni", "Si", "Si", "Si", "Si", "Si", "Si", "Ni", "Ni", "Ni", "Ni", "Ni", "Ni", "Ni", "Ni", "Ni", "Ni", "Ni", "Ni", "Si", "Si", "Si", "Si", "Si", "Si", "Ni", "Ni", "Ni", "Ni", "Ni", "Ni", "Ni", "Ni", "Ni", "Ni", "Ni", "Ni", "Si", "Si", "Si", "Si", "Si", "Si", "Ni", "Ni", "Ni", "Ni", "Ni", "Ni", "Ru", "Ru", "Ru", "Ru", "Ru", "Ru", "Ru", "Ru", "Ru", "Ru", "Ru", "Ru", "Ru", "Ru", "Ru", "Ru", "Ru", "Ru", "Ru", "Ru", "Ru", "Ru", "Ru", "Ru", "Ru", "Ru", "Ru", "Ru", "Ru", "Ru", "Ru", "Ru", "Ru", "Ru", "Ru", "Ru", "Ru", "Ru", "Ru", "Ru", "Ru", "Ru", "Ru", "Ru", "Ru", "Ru", "Ru", "Ru"], "positions_angstrom": [[-2.773, 9.152, 5.5], [0.921, 2.156, 5.5], [0.921, 9.152, 5.5], [-6.466, 6.636, 6.156], [0.921, 6.636, 6.156], [-2.772, 6.636, 6.156], [-2.772, 11.343, 6.143], [0.921, 4.346, 6.143], [-2.772, 4.346, 6.143], [-0.926, 7.923, 6.118], [-4.619, 7.923, 6.118], [-0.926, 0.926, 6.118], [-0.926, 10.128, 6.807], [-4.619, 10.128, 6.807], [-0.926, 3.131, 6.807], [-4.619, 5.539, 7.31], [2.768, 5.539, 7.31], [-0.926, 5.539, 7.31], [-2.772, 8.48, 7.817], [-6.465, 8.48, 7.817], [0.922, 8.48, 7.817], [-2.771, 10.957, 8.434], [0.922, 3.96, 8.434], [-2.771, 3.96, 8.434], [-6.465, 6.26, 8.528], [0.921, 6.26, 8.528], [-2.772, 6.26, 8.528], [-0.924, 9.693, 9.004], [-4.617, 9.693, 9.004], [-0.924, 2.696, 9.004], [-0.925, 7.434, 9.233], [-4.618, 7.434, 9.233], [2.768, 7.434, 9.233], [-4.616, 4.945, 9.813], [-4.616, 11.942, 9.813], [-0.923, 4.945, 9.813], [-2.774, 9.127, 10.306], [0.912, 2.163, 10.333], [0.939, 9.155, 10.35], [-6.5, 6.635, 10.745], [0.957, 6.63, 10.731], [-2.767, 6.584, 10.827], [-2.788, 11.354, 11.094], [0.938, 4.369, 11.133], [-2.764, 4.352, 11.212], [-0.91, 7.86, 11.444], [-4.629, 7.864, 11.455], [2.761, 7.858, 11.514], [-0.924, 10.096, 11.796], [-4.618, 10.099, 11.82], [-0.923, 3.102, 11.853], [-4.75, 5.691, 12.148], [2.759, 5.664, 12.173], [-0.766, 5.706, 12.164], [-2.759, 8.41, 12.722], [-6.417, 8.382, 12.79], [0.848, 8.278, 12.822], [-2.74, 10.848, 13.291], [0.905, 3.862, 13.348], [-2.788, 3.64, 13.411], [-2.757, 13.139, 13.89], [0.921, 6.132, 14.076], [-2.78, 6.042, 13.393], [-1.018, 9.571, 14.174], [-4.596, 9.617, 14.153], [-0.841, 2.592, 14.211], [-1.049, 7.325, 14.145], [-4.518, 7.328, 14.096], [2.787, 7.372, 14.014], [-4.565, 4.888, 14.355], [-4.577, 11.851, 14.374], [-1.029, 4.895, 14.334], [-0.739, 15.464, 16.281], [0.862, 13.056, 15.998], [2.337, 10.745, 16.353], [-3.48, 15.394, 16.183], [-1.926, 13.133, 16.275], [-0.374, 10.738, 16.342], [1.13, 8.397, 15.865], [-4.756, 13.184, 16.304], [-3.098, 10.729, 16.154], [-1.648, 8.443, 16.287], [3.544, 13.09, 16.32], [-2.275, 17.745, 16.189], [-2.125, 16.196, 18.305], [-0.547, 13.848, 18.346], [0.96, 11.536, 18.345], [2.506, 9.13, 18.314], [-3.354, 13.862, 18.327], [-1.816, 11.519, 18.319], [-0.244, 9.148, 18.336], [1.25, 6.888, 18.317], [-4.564, 11.504, 18.288], [0.645, 16.202, 18.313], [2.159, 13.857, 18.355], [3.749, 11.503, 18.327], [-0.699, 15.409, 20.418], [0.84, 13.077, 20.418], [2.378, 10.745, 20.418], [-3.469, 15.409, 20.418], [-1.93, 13.077, 20.418], [-0.392, 10.745, 20.418], [1.147, 8.413, 20.418], [-4.7, 13.077, 20.418], [-3.162, 10.745, 20.418], [-1.623, 8.413, 20.418], [3.609, 13.077, 20.418], [-2.238, 17.741, 20.418], [-2.136, 16.187, 22.546], [-0.597, 13.854, 22.546], [0.942, 11.522, 22.546], [2.481, 9.19, 22.546], [-3.367, 13.854, 22.546], [-1.828, 11.522, 22.546], [-0.289, 9.19, 22.546], [1.25, 6.858, 22.546], [-4.598, 11.522, 22.546], [0.634, 16.187, 22.546], [2.173, 13.854, 22.546], [3.712, 11.522, 22.546]]}, "run_times": ["search of a film's placings with PET-MAD (120 atoms): 132 s on 16 vCPUs (AMD EPYC).", "r²SCAN+rVV10 relaxation of a slab, 5 runs (48 to 120 atoms): 68 to 430 s each on 16 vCPUs (AMD EPYC, Intel Xeon)."]}